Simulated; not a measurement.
{"formula": "AgAuO2", "space_group": "P2_1/c", "property": "point defect", "of": {"defect": "Au vacancy"}, "method": {"name": "HSE06 supercell at one k-point, with the atoms held where r²SCAN left them after a search in PBEsol, and corrected for its size", "program": "VASP 6.6.1, with our DFT code for the band gap and the permittivities, and pydefect 0.10.1 for the correction"}, "notes": ["Charges from +1 to −3 were calculated, in a supercell of 64 atoms whose images lie 10.3 Å apart. There, at one mean-value k-point, away from Γ, VASP relaxed 33 defect structures with PBEsol, and then, with r²SCAN, the best at each charge that the defect held. A relaxation stops, often at its first step in the second functional, once it is predicted to gain under 4 meV more in the first or 8 meV in the second, and that gain is counted. One that runs out of steps may have up to 50 meV left. The size correction (after Kumagai and Oba) uses a static permittivity of 8.6 to 17.8 by axis.", "Only the nearest neighbours are listed, so longer bonds may be left out.", "The remaining notes are on the crystal's structure and ground state.", "r²SCAN puts Cu's and Ag's filled d levels too high, so such a compound's gap is typically 0.8 to 1.5 eV too narrow, and can close."], "caution": "Some of these results are doubtful; see the notes after them.", "structure": {"cell": {"a": 5.663, "b": 3.852, "c": 5.478, "beta": 104.6}, "sites": [["Ag", "2a", 0, 0, 0], ["Au", "2d", 0.5, 0, 0.5], ["O", "4e", 0.3021, 0.2062, 0.7202]], "relaxed_in": "r²SCAN", "starting_structure": "a calculated one from the Materials Project"}, "values": {"host_band_gap_eV": 1.81, "stable_charges": [1, -1], "further_charges_may_be_stable": true, "transition_levels": [{"charges": "+1/-1", "above_valence_band_eV": 0.8, "below_conduction_band_eV": 1.02}]}, "ground_state": {"method": "r²SCAN", "program": "our DFT code", "energy_above_hull_meV_per_atom": 0, "magnetic_order": "none"}, "notes_on_the_results": {"notes": ["VASP then ran HSE06 on three of the defect's structures and on the perfect cell, with the atoms held. Those are the states that were stable in r²SCAN or might become so, and the hybrid hasn't tested any other charge. The valence-band top is the perfect cell's highest level, moved by r²SCAN's step from its k-point to the true top, and the gap of 1.8 eV is HSE06's by our DFT code. These values leave out spin–orbit coupling, which widens the ground state's gap by 0.03 eV.", "As the Fermi level rises through the gap, the defect's charge goes from +1 to −1. (+1/−1) lies 0.80 eV above the valence-band top and 1.02 eV below the conduction-band bottom. It takes more than one electron at once (negative U), and there the charge 0 lies 0.19 eV higher.", "Counting from the valence-band top, the study from r²SCAN's energies, in the same gap, has (+1/−1) at 0.27 eV.", "At a charge of −1, one O atom nearby moves 1.1 Å away from the site, and then has 1 Au at 2.01 Å and 3 Ag at 2.13 to 2.54 Å, while one other O atom moves 1.1 Å away from the site. At a charge of +1, one O atom nearby moves 1.0 Å, and then has 1 O at 1.48 Å, while one other O atom moves 1.0 Å, and 4 atoms have between them formed 2 O–O bonds of 1.48 Å.", "At a charge of 0, HSE06 leaves a force of 0.8 eV/Å, net of any in the perfect cell, on an atom of a localised state that misses being stable by 0.19 eV, so that state might gain up to some tenths of an eV by relaxing.", "At a charge of −1 or above, the vacancy's holes can bond the anions around it in many ways. So further starting structures brought those anions together, or moved one towards the empty site. The most promising new structures, if any, were also relaxed in r²SCAN, and count where it finds them clearly lower. A still lower one isn't ruled out. Not every starting structure settled in the search for a distortion that traps a hole at a charge of −1, so a lower state at a charge of 0 may have been missed.", "The study in r²SCAN has these doubts, which the hybrid hasn't tested. With the Fermi level at the conduction-band bottom, Ag on Au's site and a distant vacancy of Ag together cost 2.0 eV less, so there this vacancy may turn into such a pair.", "The remaining notes are on the crystal's structure and ground state.", "Only estimates put some other structures of this formula higher, so one may still be lower. They rest partly on a stored DFT result in VASP's r²SCAN, shifted by a fit to the scale of our DFT code's r²SCAN, and partly on a structure that a learned potential relaxed, and DFT didn't."], "on_the_method": {"known_error": "This sort of defect wasn't checked systematically, but donors' levels deeper than 0.1 eV were 0.3 eV from measured ones on average, and anion vacancies' 0.5 eV."}}, "run_times": {"this_property": ["Our DFT code, r²SCAN single point (8 atoms, 90 k-points): 6 s on 4 vCPUs (AMD EPYC).", "Our DFT code, HSE06 single point with band energies (8 atoms, 147 k-points, bands at 3 k-points): 68 s on 16 vCPUs (AMD EPYC).", "Our DFT code, r²SCAN single point with band energies (8 atoms, 160 k-points, bands at 4 k-points): 8 s on 4 vCPUs (AMD EPYC).", "Our DFT code, r²SCAN DFPT Γ-point phonons, permittivity and Born charges with their ground state (8 atoms, 210 k-points, further k-points of its own for the field's response): 49 s on 16 vCPUs (AMD EPYC).", "pydefect, finite-size charge corrections, 35 runs: 2 to 7 s each on 4 vCPUs, summing to 1.7 min.", "Its runs, timed or not, include those on the perfect crystal, and the semilocal search for the defect's structures."]}}